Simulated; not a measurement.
{"formula": "LaCoRu", "space_group": "Imma", "property": "orbital make-up of the electronic states", "method": {"name": "r²SCAN, with Löwdin's projections of the states", "program": "our DFT code", "known_error": "In our tests on 61 crystals, our DFT code and VASP agreed within 0.05 eV on a centre and 1 point on a share nine times in ten, but another choice of orbitals often changes a share by 10 to 60% of itself, and typically moves a centre by 0.1 eV, or by 0.3 for an early metal's d and 0.7 for a metal's p."}, "notes": ["Our DFT code projects the states on free atoms' orbitals, made orthogonal by Löwdin's method, and our own script averages over energy, so counts and shares are approximate.", "A shell's centre is the mean energy of the middle 80% of its filled states, over all its element's atoms, and its marks are the means around their 10% and 90% points. Its count includes its share of the bonds, so a formally empty shell has one too.", "Energies are from the Fermi level, and states are counted down to −12 eV, or −17 for La 5d. A shell may have gaps between its marks, so its centre is a mean and needn't be a level. Weight in a distant band can pull a mark far out, and the centre too.", "Densities of states are of both spins, and are converged to about 5%, except beside narrow peaks and in dips. Those at the Fermi level are averaged over about 0.1 eV, so beside a steep edge they take in its tail.", "The rest of the states lies in shells that aren't named, such as most elements' outer s, or in no orbital, as between the atoms. Most metals' empty p shells aren't projected on, so their neighbours' counts and shares take in part of that weight.", "The d shell of La is wide enough to take in part of the neighbours' states, so its weight in the filled states and at the Fermi level can be too high.", "The f shell of La is empty in the free atom, so its count is mixed in from other states, and its weight in the filled states and at the Fermi level depends much on the projection.", "The remaining notes are on the crystal's structure and ground state.", "r²SCAN puts the magnetic metals Cr, Fe and Co too low in energy beside many of their compounds, so one that has been made can seem unstable, most of all where that element is among its competing phases.", "r²SCAN can give a metal moments that are too large, or that the real one lacks, and can choose the wrong order."], "caution": "The crystal's structure or ground state is in some doubt; see the notes after the results.", "values": {"filled_shells": {"La 5d": {"electrons_per_atom": 2.4, "centre_eV": -2.57, "lower_mark_eV": -4.5, "upper_mark_eV": -0.8}, "La 4f": {"electrons_per_atom": 0.3, "centre_eV": -1.73, "lower_mark_eV": -3.5, "upper_mark_eV": -0.5}, "Co 3d": {"electrons_per_atom": 7.7, "centre_eV": -2.43, "lower_mark_eV": -3.9, "upper_mark_eV": -0.9}, "Ru 4d": {"electrons_per_atom": 7.3, "centre_eV": -2.3, "lower_mark_eV": -4.0, "upper_mark_eV": -0.9}}, "states_at_the_fermi_level_per_eV_per_atom": 0.62, "mean_states_per_eV_per_atom_in_ranges_from_the_fermi_level": {"−1.5 to 0 eV": 1.1, "−0.3 to 0 eV": 0.56, "0 to 0.3 eV": 0.71, "0 to 1.5 eV": 0.93}, "shares_at_the_fermi_level_percent": {"Co 3d": 41, "Ru 4d": 27, "La 5d": 17, "La 4f": 3, "the rest": 12}, "states_at_the_fermi_level_per_eV_per_atom_of_its_element": {"La 5d": 0.32, "La 4f": 0.06, "Co 3d": 0.76, "Ru 4d": 0.5}}, "structure": {"cell": {"a": 5.518, "b": 5.816, "c": 6.825}, "sites": [["La", "4e", 0, 0.25, 0.6141], ["Co", "4a", 0, 0, 0], ["Ru", "4c", 0.25, 0.25, 0.25]], "relaxed_in": "r²SCAN", "starting_structure": "a calculated one from the Alexandria database"}, "ground_state": {"method": "r²SCAN", "program": "our DFT code", "energy_above_hull_meV_per_atom": 74, "magnetic_order": "ferromagnetic"}, "notes_on_the_results": {"notes": ["Within 1.5 eV of the Fermi level the density of states, per eV and atom and averaged over about 0.1 eV, is highest (1.81) at −1.20 eV. Within 1.5 eV of the Fermi level it is lowest (0.54) at −0.30 eV.", "The remaining notes are on the crystal's structure and ground state.", "The crystal's relaxation moved far from the starting structure."]}, "run_times": {"this_property": ["Our DFT code, r²SCAN single point with density of states (6 atoms, 9×9×9 k-mesh, 16×16×16 k-mesh for the density of states, spin-polarised): 64 s on 16 vCPUs (AMD EPYC)."]}}